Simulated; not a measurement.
{"formula": "La4Ag3Au", "space_group": "P4/mmm", "property": "relaxed structure and formation energy", "method": {"name": "r²SCAN", "program": "dft", "known_error": "On alloys and other crystals with few anions or none in our tests, it missed measured formation enthalpies by 0.05 eV per atom and volumes by 1.5% on average. Its competing phases and elements may have used any of our builds. Put on one zero, their energies agreed within 0.13 meV per atom in nine of ten, but about one magnetic run in fifty ended in another state."}, "notes": ["A learned potential took the relaxation's first steps, and DFT finished it. No distortion of lower symmetry was looked for, except any that an order of spins or orbitals brings, so the crystal may be unstable against one.", "The values with spin–orbit coupling rest on a further run, with no atom moved. All the others leave it out.", "The hull is built from a list of measured and predicted phases of these elements, in the same method. Most of those were relaxed by a learned potential and then loosely by DFT, which in a few left the potential's cell as it was.", "In our tests the cohesive energies of 22 transition metals missed by 0.4 eV per atom on average, and a compound carries its elements' errors in proportion.", "The states at the Fermi level are averaged over about 0.1 eV.", "A label such as La1 counts that element's sites, in the structure's order.", "The formation energy is relative to double hcp La, fcc Ag and fcc Au."], "values": {"formation_energy_eV_per_atom": -0.406, "energy_above_hull_meV_per_atom": 21, "cohesive_energy_eV_per_atom": 3.88, "band_gap_eV": 0.0, "states_at_fermi_level_per_eV_per_atom": 0.77, "unenhanced_sommerfeld_coefficient_mJ_per_K2_per_mol_of_atoms": 1.81, "density_g_per_cm3": 8.1, "volume_Å3_per_atom": 27.57, "magnetic_order": "none", "formation_energy_with_spin_orbit_eV_per_atom": -0.414, "band_gap_with_spin_orbit_eV": 0.0, "states_at_fermi_level_with_spin_orbit_per_eV_per_atom": 0.75, "dimensions_of_bonding": 3, "is_polar": false, "nearest_neighbours_Å": {"La–Au": 3.25, "La–Ag": 3.28}, "neighbours": {"La1": "8 Ag (4 at 3.28 and 4 at 3.31 Å) and 6 La (4 at 3.81, 1 at 3.85 and 1 at 3.86 Å)", "La2": "4 Au at 3.25 Å, 4 Ag at 3.34 Å and 6 La (1 at 3.66, 4 at 3.81 and 1 at 3.86 Å)", "Ag1": "8 La at 3.31 Å", "Ag2": "8 La (4 at 3.28 and 4 at 3.34 Å)", "Au": "8 La at 3.25 Å [cube]"}, "shortest_distances_of_other_pairs_Å": {"Ag–Ag": 3.8, "Au–Au": 3.81, "Ag–Au": 3.81}, "lowest_mixture_of_other_formulas": [{"formula": "La2AgAu", "space_group": "P2_1/m", "share_of_atoms": 0.5, "formation_energy_eV_per_atom": -0.585, "structure_is_from": "OQMD"}, {"formula": "LaAg", "space_group": "Pnma", "share_of_atoms": 0.5, "formation_energy_eV_per_atom": -0.268, "structure_is_by_analogy": true}], "energy_above_that_mixture_meV_per_atom": 20}, "structure": {"cell": {"a": 3.806, "c": 15.226}, "sites": [["La", "2g", 0, 0, 0.1263], ["La", "2g", 0, 0, 0.3798], ["Ag", "1c", 0.5, 0.5, 0], ["Ag", "2h", 0.5, 0.5, 0.2498], ["Au", "1d", 0.5, 0.5, 0.5]], "relaxed_in": "r²SCAN", "before_relaxation": {"source": "a calculated one from the Alexandria database", "space_group": "P4/mmm", "cell": {"a": 3.813, "c": 15.247}, "sites": [["La", "2g", 0, 0, 0.1262], ["La", "2g", 0, 0, 0.3797], ["Ag", "1c", 0.5, 0.5, 0], ["Ag", "2h", 0.5, 0.5, 0.25], ["Au", "1d", 0.5, 0.5, 0.5]]}}, "notes_on_the_results": {"notes": ["The crystal lies 21 meV per atom above another structure of this formula, one from OQMD in space group Pm. That structure has a formation energy of −0.427 eV per atom and 28.3 Å³ per atom, and is listed with 8 atoms in its primitive cell. On its own mesh of k-points, that structure's gap is zero in r²SCAN.", "No lower state came from starting with parallel or opposed spins."]}, "run_times": {"relaxation_and_ground_state": ["The learned potential PET-MAD, first guess at the structure, which DFT may not use (8 atoms): 10 s on 4 vCPUs (AMD EPYC).", "r²SCAN single point, 14 runs: from 9 s (8 atoms, 243 k-points, light settings) to 67 s (8 atoms, 243 k-points, spin-polarised, light settings) on 4 vCPUs (Intel Xeon), summing to 7.0 min.", "r²SCAN single point, 5 runs (16 atoms, spin-polarised, light settings): from 11 s to 21 s (both of those: 100 k-points) on 16 vCPUs, summing to 81 s.", "r²SCAN relaxation (8 atoms, 196 k-points, 5 steps): 19 s on 4 vCPUs (Intel Xeon).", "r²SCAN single point with band energies (8 atoms, 200 k-points, bands at 111 k-points): 10 s on 16 vCPUs (AMD EPYC).", "r²SCAN single point with density of states (8 atoms, 98 k-points, 784-point k-mesh for the density of states): 20 s on 4 vCPUs (AMD EPYC).", "r²SCAN+SOC single point with density of states (8 atoms, 98 k-points, 784-point k-mesh for the density of states): 24 s on 16 vCPUs (AMD EPYC).", "Together these used 62 vCPU-minutes."]}}